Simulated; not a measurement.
{"formula": "TbMn2Si2", "space_group": "I4/mmm", "property": "electric field gradients and quadrupole couplings", "method": {"name": "r²SCAN", "program": "our DFT code", "known_error": "In our tests on 74 crystals, none a known magnet or with a U, 83 quadrupole couplings lay typically 10% from the measured ones, but small ones can be far off, and in four salts with nearly degenerate d orbitals Fe's Mössbauer splittings were mostly 1.6 to 3 times too large."}, "notes": ["The gradients are for atoms at rest. Vzz is the tensor's principal value of largest size. A coupling is the size of eQVzz/h, for the isotope's tabulated quadrupole moment Q (Stone, IAEA, INDC(NDS)-0833, 2021).", "The gradients are those of the magnetic state, whose order, uneven filling of the orbitals or slight distortion can give a site a gradient or an asymmetry that the structure's symmetry forbids. Where it makes a site's atoms differ, the largest is given. An NQR line leaves out the hyperfine field of that order, which would split it.", "In our tests on five metals of lanthanides with 4f in the core, each relaxed in both codes, our DFT code's and VASP's gradients at atoms other than the lanthanide and Pt differed by up to a quarter, and small ones and their asymmetries by more.", "Any hyperfine field from the 4f moments of Tb is left out.", "The remaining notes are on the crystal's structure and ground state.", "Tb is calculated as trivalent, with its 4f electrons held in the core, so their moment and levels are left out. Its PAW file is pslibrary's, regenerated with an added f projector that was set by agreement with VASP.", "r²SCAN can give a metal moments that are too large, or that the real one lacks, and can choose the wrong order.", "r²SCAN's large moments on Mn made several metals' volumes over 5% too large in our tests."], "caution": "Some of these results are doubtful; see the notes after them.", "values": {"sites": {"Tb": {"Vzz_1e21_V_per_m2": null}, "Mn": {"Vzz_1e21_V_per_m2": -0.86, "asymmetry": 0.92, "Vzz_axis": "towards a neighbouring Si", "isotope": "55Mn", "quadrupole_coupling_size_MHz": 6.86, "highest_NQR_line_MHz": 1.84}, "Si": {"Vzz_1e21_V_per_m2": 1.6, "asymmetry": 0.14}}}, "structure": {"cell": {"a": 3.967, "c": 10.567}, "sites": [["Tb", "2a", 0, 0, 0], ["Mn", "4d", 0, 0.5, 0.25], ["Si", "4e", 0, 0, 0.3862]], "relaxed_in": "r²SCAN", "starting_structure": "a calculated one from the Materials Project"}, "ground_state": {"method": "r²SCAN", "program": "our DFT code", "energy_above_hull_meV_per_atom": 0, "magnetic_order_without_4f_moments": "antiferromagnetic"}, "notes_on_the_results": {"notes": ["In 10²¹ V/m², Vzz comes out as −3.56 (asymmetry 0.52) at Tb. That isn't given as a value, since the 4f electrons are frozen as a round shell, which leaves out their own gradient.", "By Löwdin's projections, Mn's d orbitals hold 5.72 electrons, and dxy + dx²−y² − (dxz + dyz)/2 − dz² is −0.05, with z along the axis of Vzz. These counts move charge from anions to cations, so they compare only between sites with like neighbours, and to about 0.03 electron. A positive imbalance makes Vzz more positive, but uneven p orbitals, which aren't counted, often outweigh it.", "At Si, a coarser mesh of k-points may change the gradient by up to a quarter, or by 0.04 × 10²¹ V/m² where it is small.", "Where the asymmetry is near 1, Vzz's sign and axis say little.", "The remaining notes are on the crystal's structure and ground state.", "In its magnetic order, a distortion strains the crystal by up to 0.4% and shifts atoms by up to 0.01 Å, which is averaged out in the structure that is given."]}, "run_times": {"this_property": ["Our DFT code, r²SCAN single point with electric field gradients, 2 runs (10 atoms, spin-polarised): 34 s (1,152 k-points) and 69 s (2,916 k-points) on 16 vCPUs (AMD EPYC).", "Our DFT code, r²SCAN single point (10 atoms, 600 k-points, spin-polarised): 29 s on 16 vCPUs (AMD EPYC).", "Together these used 35 vCPU-minutes."]}}